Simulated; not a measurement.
{"formula": "Na2In2GeSe6", "space_group": "Cc", "property": "the band gap in the modified Becke–Johnson potential, a semilocal stand-in for a hybrid", "method": {"name": "the mBJ potential, starting from the crystal as relaxed in r²SCAN+rVV10", "program": "VASP 6.6.1", "run_in": "mBJ", "in_general": "Tran and Blaha's potential (2009) is made for gaps. It is self-consistent on the ground state's structure and magnetic order, without spin–orbit coupling. In our tests against measured gaps, it erred by 0.2 eV without bias for 29 common s–p semiconductors, where r²SCAN was 0.55 too low. mBJ averaged 0.7 too low for wide-gap insulators, 0.4 for empty d shells and 1.3 for copper(I). Open d shells can be far off. VASP gives the potential and its levels, and our own scripts find the band edges.", "caveats": ["The authors of mBJ fitted its two parameters to the measured band gaps of 23 solids, and this crystal may have been among them."]}, "structure": {"cell": {"a": 12.725, "b": 8.096, "c": 12.822, "beta": 108.9}, "sites": [["Na", "4a", 0, 0.0763, 0], ["Na", "4a", 0.2184, 0.3052, 0.67], ["In", "4a", 0.0364, 0.4209, 0.3135], ["In", "4a", 0.3513, 0.0644, 0.0087], ["Ge", "4a", 0.2903, 0.226, 0.2551], ["Se", "4a", 0.0185, 0.2758, 0.4854], ["Se", "4a", 0.2103, 0.0038, 0.8112], ["Se", "4a", 0.213, 0.2578, 0.0636], ["Se", "4a", 0.25, 0.4603, 0.3461], ["Se", "4a", 0.4143, 0.2005, 0.6268], ["Se", "4a", 0.4847, 0.235, 0.2999]], "relaxed_in": "r²SCAN+rVV10", "starting_structure": "a measured one from the Crystallography Open Database"}, "values": {"band_gap_in_mBJ_in_eV": 2.28, "excess_of_the_least_direct_gap_over_the_band_gap_in_mBJ_in_eV": 0}, "notes_on_the_results": {"notes": ["Band gap in mBJ, by VASP, on the structure that r²SCAN+rVV10 gave: 2.28 eV, direct, at Γ.", "The potential's strength c, which follows from the cell's mean of |∇ρ|/ρ, is 1.28. Becke and Johnson's own potential has c = 1.", "Band gap in r²SCAN+rVV10 itself, by our DFT code in the ground state: 1.82 eV, indirect, from a point near k = (0, 0.17, 0) to Γ. Here k is in the reciprocal axes of the conventional cell."]}, "run_times": {"this_calculation": ["VASP, mBJ ground state and band-edge search (22 atoms, 18 k-points): 15 min on 16 vCPUs (Intel Xeon)."]}}